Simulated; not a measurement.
{"formula": "MgNbF6", "space_group": "C2/m", "property": "refractive index and optical absorption", "method": {"name": "r²SCAN by independent particles, moved to HSE06's gap, without excitons, local fields, phonons or spin–orbit coupling", "program": "dft", "known_error": "We have no test on magnets, and in our tests on 54 other crystals with direct gaps over 1.2 eV, it missed the refractive index measured below the gap by 3% on average."}, "notes": ["The onsets share the error of HSE06's gap. In our one test on a magnet of a 4d or 5d metal HSE06's gap was about 2 eV wider than the measured one, and in 44 magnetic insulators of 3d metals it missed by 0.7 eV on average.", "Coordinates of k are in the reciprocal axes of the conventional cell.", "The remaining notes are on the crystal's structure and ground state.", "r²SCAN can choose the wrong magnetic order, or give one to a crystal that really has none."], "caution": "Some of these results are doubtful; see the notes after them.", "values": {"refractive_index_at_long_wavelengths": 1.47, "electronic_permittivity": 2.15, "refractive_index_at_589_nm": 1.49, "refractive_index_at_589_nm_by_polarisation": {"at 9° from a": 1.47, "nearly perpendicular to the ab plane": 1.49, "along b": 1.49}, "birefringence_at_long_wavelengths": 0.011, "birefringence_at_589_nm": 0.018, "abbe_number": null, "onset_of_direct_absorption_at_1_per_μm_eV": 2.4, "onset_above_band_gap_eV": 0.06, "onset_of_direct_absorption_at_10_per_μm_eV": 8.02, "direct_absorption_at_589_nm_per_μm": 0, "efficiency_of_an_ideal_solar_cell_0.5_μm_thick_by_direct_absorption_percent": 3.3}, "structure": {"cell": {"a": 9.07, "b": 5.698, "c": 5.331, "beta": 122.88}, "sites": [["Mg", "2a", 0, 0, 0], ["Nb", "2d", 0, 0.5, 0.5], ["F", "4i", 0.252, 0, 0.1492], ["F", "8j", 0.0427, 0.2465, 0.2945]], "relaxed_in": "r²SCAN", "starting_structure": "a calculated one, made by putting other elements into a structure from the Materials Project or the Crystallography Open Database and relaxing it with the learned potential PET-OMat"}, "ground_state": {"method": "r²SCAN", "program": "dft", "energy_above_hull_meV_per_atom": 11, "magnetic_order": "ferromagnetic", "kind_of_order_is_decided_in_this_method": false}, "notes_on_the_results": {"notes": ["Every transition is moved up by 1.56 eV, which makes the least direct gap 2.37 eV, as in HSE06. The band gap in HSE06 is 2.34 eV, and without phonons nothing is absorbed between the two.", "The transition across r²SCAN's least direct gap, at the zone-boundary point k = (1, 0, 0), is forbidden or nearly so: its Kane energy 2|p|²/m is under 0.01 eV. No transition at that point up to 3.0 eV higher has a mean Kane energy of 1 eV.", "The polarisations' onsets lie close together: their spread, from where one reaches 1 per μm to where all do, is 0.03 eV.", "Up to 9 eV, the mean ε₂, smoothed, has a peak of 2.6 at 8.6 eV.", "The mean index doesn't rise from 656 nm to 486, where it is 1.48 and 1.42, so it has no Abbe number.", "Sunlight (AM1.5G) offers 8.4 mA/cm² above the band gap of 2.34 eV, of which a film 500 nm thick on a mirror, with no reflection at its front, absorbs 1.8. With only the radiative loss of a perfect absorber with that gap, a film's efficiency would be 3.3%. That is as uncertain as the absorption near the edge.", "The shift exceeds the gap that it corrects, so the strength of the absorption near the edge is uncertain. Where that absorption is strong, the index is uncertain too, even at long wavelengths. In a magnet one shift for all transitions is crude, and those within an ion's own shell, which colour many such crystals, are missing.", "The remaining notes are on the crystal's structure and ground state.", "The crystal's relaxation began in space group Fm-3m with 8 atoms in the primitive cell, and didn't keep that symmetry.", "The magnetic order is undecided, since the lowest states are too close to rank with confidence.", "Without a U, the gap in r²SCAN of a compound with moments on an open d shell can be several times too narrow."]}, "run_times": {"this_property": ["HSE06 single point with band energies (8 atoms, 60 k-points, bands at 4 k-points, spin-polarised): 24 s on 16 vCPUs (Intel Xeon).", "r²SCAN single point with independent-particle optics, 2 runs (8 atoms, 7×7×7 k-mesh, spin-polarised): 21 s (1 k-point for the optics, 17 empty bands) and 88 s (31 empty bands) on 16 vCPUs (AMD EPYC).", "Together these used 35 vCPU-minutes."]}}